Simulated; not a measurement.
{"material": "amorphous Hf₀.₆Sc₀.₄O₁.₃₁N₀.₃₃ on 4H-SiC", "family": "amorphous insulators on GaN and silicon carbide", "design": {"channel": "4H-SiC", "host": "Hf", "guest": "Sc", "share": 0.4, "nitrogen": 0.2}, "what": "one cell of amorphous Hf₀.₆Sc₀.₄O₁.₃₁N₀.₃₃", "formula": "Hf24Sc16N14O51", "method": "Quenched from the melt with the learned potential PET-MAD, which also gave the vibrations, and relaxed with its cell in r²SCAN (our DFT code). The gap with vibrations is from one snapshot, so its difference from the gap at rest is noisy. A gap is at Γ. It passes over one filled level for every 20 anions, and up to as many empty ones that are spread over fewer than ten atoms. The optical permittivity is from r²SCAN in VASP.", "check_against_measurements": {"summary": "Barriers for holes were compared with 18 photoemission values from three groups, mostly of simple oxides on GaN. A change of insulator within one group's values was 0.63 eV off, against 1.03 eV for predicting no change, but among the metal oxides alone it was hardly better than predicting no change. Barriers for electrons failed the same check (1.6 eV off, no better than no change), and oxynitrides, the interface's own dipole and the other properties are unchecked.", "properties": {"barrier for holes": {"bar": "missed, with an error in a change of 0.63 eV, where 0.5 was allowed and predicting no change gives 1.03", "least_change_taken_as_resolved": "0.65 eV"}}, "failed": {"barrier for electrons": "an error in a change of 1.63 eV, against a bar of 0.50 and 1.60 for predicting no change"}}, "known_limit": "Against 12 measured cases on GaN and SiC, ten of this method's conduction edges were within about 0.8 eV, as often high as low. MgO's was about 3 eV too low, and that of an oxide of Al and Ti 1.5 eV too high. So a change in the barrier for electrons between insulators was no better than predicting none.", "caveats": ["By our own rule, a cell is partly crystallised if its cations' strongest Bragg peak is over half a perfect crystal's. Glassy ones have 0.15 to 0.4 of it, and some lie between.", "The hybrid's gaps of these glasses can miss those of real films by about 2 eV either way. Silica's is 9.9 eV against a measured 8.9 (Afanas'ev and Stesmans, 2000), and MgO's barriers on GaN are 2.3 eV for holes and 0.1 for electrons, against a measured 1.2 and 2.8 (Supardan and colleagues, 2019)."], "quench_ps": 14.4, "partly_crystallised": false, "density_g_cm3": 7.391, "optical_permittivity_zz": 4.819, "gap_ev": {"r2scan": 3.464, "hse06": 4.366, "dielectric_dependent_pbe0": 4.763, "dielectric_dependent_pbe0_with_vibrations": 4.483}, "cations": {"Hf": {"anions_around": 6.167, "median_bond_angstrom": 2.128}, "Sc": {"anions_around": 5.875, "median_bond_angstrom": 2.123}}, "largest_force_left_ev_angstrom": 0.04, "structure_from_learned_potential": {"lattice_angstrom": [[11.111, 0.0, 0.0], [0.0, 11.111, 0.0], [0.0, 0.0, 11.111]], "sites_fractional": [["Hf", 0.9949, 0.5532, 0.7599], ["N", 0.4068, 0.0086, 0.5121], ["Hf", 0.1603, 0.6827, 0.3018], ["Sc", 0.5688, 0.8911, 0.5678], ["Hf", 0.9016, 0.9111, 0.287], ["Sc", 0.1561, 0.7995, 0.6301], ["O", 0.709, 0.7603, 0.5363], ["Hf", 0.9167, 0.9479, 0.6358], ["Sc", 0.1563, 0.9485, 0.1267], ["O", 0.8498, 0.5868, 0.658], ["Sc", 0.719, 0.7069, 0.7116], ["O", 0.5136, 0.1206, 0.288], ["N", 0.815, 0.8551, 0.7981], ["O", 0.7521, 0.2299, 0.474], ["O", 0.9261, 0.388, 0.8088], ["O", 0.851, 0.4965, 0.1492], ["O", 0.6338, 0.6157, 0.0559], ["Hf", 0.8949, 0.9041, 0.9607], ["N", 0.3027, 0.3136, 0.5008], ["N", 0.5259, 0.5161, 0.53], ["Sc", 0.8123, 0.6561, 0.0632], ["Hf", 0.7319, 0.44, 0.8216], ["O", 0.5137, 0.0997, 0.0503], ["Hf", 0.944, 0.2038, 0.8176], ["Hf", 0.6334, 0.9579, 0.1163], ["O", 0.3232, 0.2752, 0.2271], ["Sc", 0.4339, 0.6439, 0.6557], ["O", 0.2082, 0.8674, 0.9657], ["O", 0.7025, 0.9976, 0.6288], ["O", 0.698, 0.2499, 0.1276], ["O", 0.3482, 0.7203, 0.2706], ["N", 0.046, 0.5726, 0.3951], ["Sc", 0.4305, 0.3724, 0.6179], ["O", 0.1263, 0.4575, 0.6716], ["Hf", 0.3585, 0.882, 0.3798], ["N", 0.5317, 0.2254, 0.5561], ["Sc", 0.4199, 0.1075, 0.6914], ["Sc", 0.6509, 0.7444, 0.3577], ["Hf", 0.1764, 0.4471, 0.4909], ["O", 0.3577, 0.2615, 0.7528], ["O", 0.756, 0.2429, 0.8263], ["O", 0.3398, 0.0008, 0.8083], ["Hf", 0.8678, 0.1505, 0.1277], ["Hf", 0.681, 0.1902, 0.3069], ["O", 0.8096, 0.4986, 0.4102], ["Hf", 0.6503, 0.9419, 0.8339], ["O", 0.9339, 0.2585, 0.0027], ["N", 0.5472, 0.8181, 0.7303], ["Hf", 0.9504, 0.4235, 0.3023], ["O", 0.0792, 0.3996, 0.165], ["O", 0.579, 0.6026, 0.2867], ["O", 0.2708, 0.5009, 0.3227], ["O", 0.9866, 0.7499, 0.0055], ["Sc", 0.9701, 0.4303, 0.0161], ["Hf", 0.6678, 0.4162, 0.479], ["O", 0.0698, 0.829, 0.2484], ["O", 0.4794, 0.7575, 0.4651], ["N", 0.8977, 0.1416, 0.65], ["O", 0.9777, 0.7857, 0.5698], ["O", 0.1735, 0.6166, 0.1299], ["Sc", 0.1762, 0.0438, 0.8658], ["O", 0.2131, 0.8099, 0.4466], ["O", 0.9926, 0.0388, 0.892], ["O", 0.0902, 0.9548, 0.6917], ["Hf", 0.3972, 0.8334, 0.8653], ["Hf", 0.1617, 0.6874, 0.9621], ["N", 0.5473, 0.8663, 0.9747], ["O", 0.1269, 0.2236, 0.8184], ["O", 0.0368, 0.3329, 0.4465], ["O", 0.1079, 0.503, 0.9137], ["O", 0.3151, 0.7649, 0.7131], ["Hf", 0.7038, 0.1825, 0.6518], ["N", 0.7488, 0.0429, 0.9815], ["Hf", 0.4228, 0.5828, 0.3898], ["Hf", 0.2281, 0.3733, 0.8125], ["O", 0.8305, 0.7517, 0.3291], ["Hf", 0.2643, 0.4257, 0.1531], ["N", 0.6048, 0.3885, 0.9517], ["Hf", 0.4617, 0.5136, 0.9272], ["O", 0.8504, 0.565, 0.908], ["O", 0.3143, 0.3946, 0.9719], ["O", 0.9772, 0.0019, 0.1335], ["Sc", 0.3633, 0.1261, 0.1432], ["O", 0.2945, 0.9864, 0.2434], ["O", 0.3748, 0.4951, 0.7609], ["Sc", 0.9329, 0.1857, 0.4622], ["O", 0.9338, 0.9969, 0.4457], ["O", 0.4419, 0.5032, 0.126], ["O", 0.096, 0.6983, 0.7836], ["N", 0.757, 0.0276, 0.2496], ["Sc", 0.8938, 0.6547, 0.4788], ["O", 0.7018, 0.3754, 0.6551], ["N", 0.884, 0.246, 0.2813], ["Hf", 0.6305, 0.2026, 0.9603], ["O", 0.2983, 0.5893, 0.5332], ["O", 0.5509, 0.8466, 0.2415], ["Hf", 0.4092, 0.18, 0.428], ["O", 0.7844, 0.8338, 0.1], ["O", 0.5752, 0.1111, 0.7917], ["N", 0.367, 0.6745, 0.9602], ["Sc", 0.6236, 0.4512, 0.1505], ["O", 0.6042, 0.3611, 0.3165], ["O", 0.6061, 0.5762, 0.7877], ["Sc", 0.4838, 0.7044, 0.1221], ["O", 0.2188, 0.0936, 0.0383]]}, "structure_after_r2scan": {"lattice_angstrom": [[10.89, 0.349, 0.056], [0.349, 11.276, -0.257], [0.056, -0.257, 11.022]], "sites_fractional": [["Hf", 0.9855, 0.5402, 0.7539], ["N", 0.4034, 0.0093, 0.5109], ["Hf", 0.1634, 0.6825, 0.3013], ["Sc", 0.5839, 0.8941, 0.5964], ["Hf", 0.9061, 0.913, 0.2835], ["Sc", 0.1616, 0.7759, 0.6297], ["O", 0.7044, 0.7425, 0.564], ["Hf", 0.9491, 0.9691, 0.5945], ["Sc", 0.1653, 0.9519, 0.1375], ["O", 0.8372, 0.5417, 0.6313], ["Sc", 0.707, 0.7046, 0.7487], ["O", 0.5243, 0.1115, 0.2475], ["N", 0.7661, 0.8338, 0.8679], ["O", 0.7735, 0.2644, 0.4829], ["O", 0.9135, 0.3828, 0.8158], ["O", 0.8543, 0.5107, 0.1288], ["O", 0.6293, 0.6296, 0.0544], ["Hf", 0.8853, 0.9128, 0.9733], ["N", 0.3155, 0.3091, 0.4872], ["N", 0.5294, 0.5141, 0.5315], ["Sc", 0.8039, 0.6711, 0.037], ["Hf", 0.722, 0.4343, 0.8105], ["O", 0.4907, 0.1429, 0.9696], ["Hf", 0.9423, 0.1996, 0.8095], ["Hf", 0.6366, 0.9663, 0.1678], ["O", 0.3301, 0.261, 0.2129], ["Sc", 0.436, 0.6299, 0.6681], ["O", 0.1918, 0.8611, 0.9658], ["O", 0.7544, 0.9832, 0.58], ["O", 0.6853, 0.263, 0.1429], ["O", 0.3481, 0.7195, 0.2696], ["N", 0.0498, 0.5803, 0.3974], ["Sc", 0.4589, 0.3506, 0.6011], ["O", 0.1265, 0.4392, 0.6674], ["Hf", 0.3612, 0.8771, 0.3883], ["N", 0.5526, 0.2024, 0.4919], ["Sc", 0.3971, 0.0878, 0.6872], ["Sc", 0.6564, 0.733, 0.379], ["Hf", 0.1864, 0.4485, 0.4877], ["O", 0.3733, 0.2568, 0.7339], ["O", 0.7449, 0.2154, 0.8116], ["O", 0.3368, 0.9966, 0.8189], ["Hf", 0.8635, 0.1585, 0.1423], ["Hf", 0.6668, 0.2147, 0.3302], ["O", 0.803, 0.5388, 0.3865], ["Hf", 0.6135, 0.9513, 0.8816], ["O", 0.9109, 0.2503, 0.9992], ["N", 0.5418, 0.8191, 0.7582], ["Hf", 0.9544, 0.4429, 0.2958], ["O", 0.0851, 0.3947, 0.1584], ["O", 0.5755, 0.6131, 0.2808], ["O", 0.2809, 0.5, 0.3224], ["O", 0.9783, 0.7468, 0.0058], ["Sc", 0.9731, 0.4133, 0.0154], ["Hf", 0.7017, 0.4442, 0.4986], ["O", 0.0758, 0.8271, 0.2386], ["O", 0.4798, 0.7546, 0.4787], ["N", 0.9117, 0.1522, 0.6331], ["O", 0.9732, 0.7868, 0.5915], ["O", 0.1722, 0.6056, 0.1282], ["Sc", 0.1622, 0.0273, 0.8639], ["O", 0.2088, 0.8097, 0.4482], ["O", 0.9692, 0.0292, 0.8701], ["O", 0.1155, 0.9504, 0.6824], ["Hf", 0.3813, 0.8282, 0.8828], ["Hf", 0.15, 0.6774, 0.9626], ["N", 0.5078, 0.8942, 0.0264], ["O", 0.1299, 0.2152, 0.8212], ["O", 0.0447, 0.3485, 0.4349], ["O", 0.0944, 0.4968, 0.9087], ["O", 0.3101, 0.7558, 0.7309], ["Hf", 0.711, 0.162, 0.6276], ["N", 0.7341, 0.0457, 0.0116], ["Hf", 0.4302, 0.5823, 0.3933], ["Hf", 0.2354, 0.3626, 0.804], ["O", 0.8323, 0.7828, 0.365], ["Hf", 0.2752, 0.4184, 0.1522], ["N", 0.6225, 0.4006, 0.9558], ["Hf", 0.4574, 0.5107, 0.9328], ["O", 0.8247, 0.5869, 0.868], ["O", 0.3127, 0.3932, 0.9672], ["O", 0.9809, 0.0075, 0.1318], ["Sc", 0.3755, 0.1147, 0.1087], ["O", 0.3038, 0.9975, 0.2569], ["O", 0.3722, 0.4843, 0.7598], ["Sc", 0.9506, 0.2043, 0.4436], ["O", 0.9838, 0.0122, 0.4244], ["O", 0.4482, 0.4891, 0.1269], ["O", 0.0873, 0.6787, 0.7794], ["N", 0.7689, 0.0529, 0.2746], ["Sc", 0.893, 0.6656, 0.4911], ["O", 0.6514, 0.3551, 0.6614], ["N", 0.8872, 0.2728, 0.2801], ["Hf", 0.6434, 0.2176, 0.9717], ["O", 0.2917, 0.597, 0.5374], ["O", 0.5547, 0.8524, 0.2779], ["Hf", 0.3973, 0.1609, 0.3994], ["O", 0.7911, 0.8423, 0.1355], ["O", 0.5779, 0.0566, 0.7229], ["N", 0.3646, 0.6731, 0.9724], ["Sc", 0.637, 0.4649, 0.1568], ["O", 0.6274, 0.393, 0.3313], ["O", 0.5878, 0.572, 0.7894], ["Sc", 0.484, 0.7212, 0.1315], ["O", 0.2129, 0.0835, 0.0384]]}, "run_times": ["r²SCAN and HSE06 on the channel's crystal in our DFT code (8 atoms): 8 s on 16 vCPUs (Intel Xeon).", "melt, quench and vibrations of the glass with PET-MAD, 6 runs (105 atoms): 1,985 to 2,296 s each on 4 vCPUs (AMD EPYC).", "r²SCAN relaxation of the glass in our DFT code, 6 runs (105 atoms): 165 to 854 s each on 16 vCPUs (AMD EPYC, Intel Xeon).", "levels of the glass in our DFT code, once with HSE06 and twice with dielectric-dependent PBE0, 6 runs (105 atoms): 443 to 799 s each on 16 vCPUs (AMD EPYC, Intel Xeon).", "melt and quench of the insulator on the channel with PET-MAD, 10 runs (279 atoms): 858 to 1,292 s each on 16 vCPUs (AMD EPYC, Intel Xeon).", "r²SCAN relaxation of the stack in our DFT code, 10 runs (375 atoms): 263 to 704 s each on 16 vCPUs (AMD EPYC, Intel Xeon)."]}